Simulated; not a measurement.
{"formula": "MgHf4InC2", "space_group": "P-6m2", "property": "relaxed structure and formation energy", "method": {"name": "r²SCAN", "program": "dft", "known_error": "On alloys and other crystals with few anions or none in our tests, it missed measured formation enthalpies by 0.05 eV per atom and volumes by 1.5% on average. Its competing phases and elements may have used any of our builds. Put on one zero, their energies agreed within 0.13 meV per atom in nine of ten, but about one magnetic run in fifty ended in another state."}, "notes": ["A learned potential took the relaxation's first steps, and DFT finished it. No distortion of lower symmetry was looked for, except any that an order of spins or orbitals brings, so the crystal may be unstable against one.", "The values with spin–orbit coupling rest on a further run, with no atom moved. All the others leave it out.", "The hull is built from a list of measured and predicted phases of these elements, in the same method. Most of those were relaxed by a learned potential and then loosely by DFT, which in a few left the potential's cell as it was.", "In our tests the cohesive energies of 22 transition metals missed by 0.4 eV per atom on average, and a compound carries its elements' errors in proportion.", "The states at the Fermi level are averaged over about 0.1 eV.", "A label such as Hf1 counts that element's sites, in the structure's order.", "Our list of phases has no other structure of this formula, so none was compared."], "values": {"formation_energy_eV_per_atom": -0.677, "energy_above_hull_meV_per_atom": 26, "cohesive_energy_eV_per_atom": 6.27, "band_gap_eV": 0.0, "states_at_fermi_level_per_eV_per_atom": 0.39, "unenhanced_sommerfeld_coefficient_mJ_per_K2_per_mol_of_atoms": 0.91, "density_g_per_cm3": 10.16, "volume_Å3_per_atom": 17.92, "magnetic_order": "none", "formation_energy_with_spin_orbit_eV_per_atom": -0.679, "band_gap_with_spin_orbit_eV": 0.0, "states_at_fermi_level_with_spin_orbit_per_eV_per_atom": 0.41, "dimensions_of_bonding": 3, "is_polar": false, "nearest_neighbours_Å": {"Hf–C": 2.26, "Hf–In": 3.13, "Mg–Hf": 3.28}, "neighbours": {"Mg": "6 Hf at 3.28 Å and 6 Mg at 3.30 Å [anticuboctahedron]", "Hf1": "3 C at 2.26 Å, 9 Hf (3 at 3.11 and 6 at 3.30 Å) and 3 In at 3.13 Å", "Hf2": "3 C at 2.27 Å, 9 Hf (3 at 3.11 and 6 at 3.30 Å) and 3 Mg at 3.28 Å", "In": "6 Hf at 3.13 Å and 6 In at 3.30 Å [anticuboctahedron]", "C": "6 Hf (3 at 2.26 and 3 at 2.27 Å) [CHf₆ octahedron, angles 87 to 94°]"}, "lowest_mixture_of_other_formulas": [{"formula": "Hf3InC2", "space_group": "P6_3/mmc", "share_of_atoms": 0.75, "formation_energy_eV_per_atom": -0.935, "structure_is_from": "Alexandria"}, {"formula": "MgHf", "space_group": "P4/nmm", "share_of_atoms": 0.25, "formation_energy_eV_per_atom": -0.007, "structure_is_from": "Alexandria"}], "energy_above_that_mixture_meV_per_atom": 26}, "structure": {"cell": {"a": 3.297, "c": 15.231}, "sites": [["Mg", "1a", 0, 0, 0], ["Hf", "2g", 0, 0, 0.3366], ["Hf", "2h", "1/3", "2/3", 0.1755], ["In", "1d", "1/3", "2/3", 0.5], ["C", "2i", "2/3", "1/3", 0.2567]], "relaxed_in": "r²SCAN", "before_relaxation": {"source": "a calculated one from the Open Quantum Materials Database", "space_group": "P-6m2", "cell": {"a": 3.304, "c": 15.259}, "sites": [["Mg", "1a", 0, 0, 0], ["Hf", "2g", 0, 0, 0.3352], ["Hf", "2h", "1/3", "2/3", 0.1743], ["In", "1d", "1/3", "2/3", 0.5], ["C", "2i", "2/3", "1/3", 0.2554]]}}, "notes_on_the_results": {"notes": ["Through its 3 C, each Hf shares edges with 3 Hf, and corners with 9 Hf (Hf–C–Hf 93 to 180°). That count leaves out Mg and In.", "The formation energy is relative to hcp Mg, hcp Hf, tetragonal In and graphite.", "No lower state came from starting with parallel spins."]}, "run_times": {"relaxation_and_ground_state": ["The learned potential PET-MAD, first guess at the structure, which DFT may not use (8 atoms): 13 s on 4 vCPUs (Intel Xeon).", "r²SCAN single point, 5 runs (8 atoms): from 11 s (363 k-points, light settings) to 23 s (900 k-points) on 4 vCPUs (AMD EPYC), summing to 93 s.", "r²SCAN relaxation (8 atoms, 363 k-points, 6 steps): 24 s on 4 vCPUs (AMD EPYC).", "r²SCAN single point with band energies (8 atoms, 432 k-points, bands at 150 k-points): 30 s on 4 vCPUs (AMD EPYC).", "r²SCAN single point with density of states (8 atoms, 162 k-points, 1,296-point k-mesh for the density of states): 21 s on 4 vCPUs (AMD EPYC).", "r²SCAN+SOC single point with density of states (8 atoms, 162 k-points, 1,296-point k-mesh for the density of states): 23 s on 16 vCPUs (AMD EPYC).", "Together these used 18 vCPU-minutes."]}}